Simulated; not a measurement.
{"formula": "HfAgAu2", "space_group": "Fm-3m", "property": "Mössbauer parameters", "of": {"nucleus": "197Au"}, "method": {"name": "r²SCAN", "program": "our DFT code", "known_error": "In our tests on ten salts, and no alloy, its splittings missed the measured ones by 0.4 mm/s on average, and by as much where they were small."}, "notes": ["The parameters are for atoms at rest. They are calculated with harder PAW data than usual. Velocities are for the γ ray of 77.3 keV.", "The line was fitted to shifts from −1.47 to +2.45 mm/s, so one outside that range may be further off.", "The values leave out spin–orbit coupling."], "values": {"sites": {"Au": {"isomer_shift_mm_per_s": null, "quadrupole_splitting_mm_per_s": 0}}}, "structure": {"cell": {"a": 6.616}, "sites": [["Hf", "4a", 0, 0, 0], ["Ag", "4b", 0.5, 0.5, 0.5], ["Au", "8c", 0.25, 0.25, 0.25]], "relaxed_in": "r²SCAN", "starting_structure": "a calculated one from the Alexandria database"}, "ground_state": {"method": "r²SCAN", "program": "our DFT code", "energy_above_hull_meV_per_atom": 77, "magnetic_order": "none"}, "repeats": [{"of": "a Mössbauer calculation", "report": ["Where the record gives no value, any figure that this repeat has for it isn't a value either.", "Mössbauer parameters of ¹⁹⁷Au, by VASP in r²SCAN, for the crystal at rest and without moments. Every atom is held where it was in our DFT code's calculation of the quadrupole splitting.", "Au: no quadrupole splitting.", "The isomer shift isn't repeated, since VASP gives no density at a nucleus.", "The number of sites follows from the structure, which the repeat holds, so it isn't checked."]}], "notes_on_the_results": {"notes": ["At Au the isomer shift comes out as +4.79 mm/s.", "By Löwdin's projections, Au's d orbitals hold 9.58 electrons. These counts move charge from anions to cations, so they compare only between sites with like neighbours, and to about 0.03 electron.", "The isomer shift is against a source in Pt, from the density at the nucleus by a straight line that is fitted to the measured shifts of 12 sites. It misses those by nearly a fifth of their range, so the shift isn't given as a value."]}, "run_times": {"this_property": ["Our DFT code, r²SCAN single point with electric field gradients, 2 runs (4 atoms, 800 eV cutoff): 51 s (5,488 k-points) and 1.8 min (24×24×24 k-mesh) on 4 vCPUs (Intel Xeon).", "Our DFT code, r²SCAN single point (4 atoms, 14×14×14 k-mesh): 18 s on 4 vCPUs (Intel Xeon).", "Together these used 12 vCPU-minutes."]}}